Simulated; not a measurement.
{"formula": "Sc8CoAl2", "space_group": "Immm", "property": "relaxed structure and formation energy", "method": {"name": "r²SCAN", "program": "dft", "known_error": "On magnetic metals in our tests, it missed measured formation enthalpies by 0.08 eV per atom and volumes by 2% on average. Its competing phases and elements may have used any of our builds. Put on one zero, their energies agreed within 0.13 meV per atom in nine of ten, but about one magnetic run in fifty ended in another state."}, "notes": ["A learned potential took the relaxation's first steps, and DFT finished it. No distortion of lower symmetry was looked for, except any that an order of spins or orbitals brings, so the crystal may be unstable against one.", "The hull is built from a list of measured and predicted phases of these elements, in the same method. Most of those were relaxed by a learned potential and then loosely by DFT, which in a few left the potential's cell as it was.", "In our tests the cohesive energies of 22 transition metals missed by 0.4 eV per atom on average, and a compound carries its elements' errors in proportion.", "The states at the Fermi level are averaged over about 0.1 eV.", "A label such as Sc1 counts that element's sites, in the structure's order.", "The formation energy is relative to hcp Sc (ferromagnetic in r²SCAN, unlike the real metal; the moments lower that metal by about 40 meV per Sc atom), ferromagnetic fcc Co (lower in r²SCAN than its usual form) and fcc Al.", "Our list of phases has no other structure of this formula, so none was compared.", "r²SCAN puts the magnetic metals Cr, Fe and Co too low in energy beside many of their compounds, so one that has been made can seem unstable, most of all where that element is among its competing phases. In our tests, the formation energies of CoSb, Co₂P, Zr₂Co, HfCo₂, FeGe, FeSi and Cr₃Si lay about 0.1 to 0.2 eV per atom above measured ones, but those of Pt's alloys with Cr or Fe (CrPt₃, FePt, FePt₃ and Fe₃Pt) lay about as far below.", "r²SCAN can give a metal moments that are too large, or that the real one lacks, and can choose the wrong order."], "structure": {"cell": {"a": 4.973, "b": 6.409, "c": 14.556}, "sites": [["Sc", "4g", 0, 0.248, 0], ["Sc", "4i", 0, 0, 0.191], ["Sc", "8l", 0, 0.2382, 0.3736], ["Co", "2b", 0, 0.5, 0.5], ["Al", "4j", 0.5, 0, 0.3148]], "relaxed_in": "r²SCAN", "before_relaxation": {"source": "a calculated one from the Alexandria database", "space_group": "Immm", "cell": {"a": 4.975, "b": 6.402, "c": 14.518}, "sites": [["Sc", "4g", 0, 0.2468, 0], ["Sc", "4i", 0, 0, 0.1908], ["Sc", "8l", 0, 0.2382, 0.3736], ["Co", "2b", 0, 0.5, 0.5], ["Al", "4j", 0.5, 0, 0.3146]]}}, "values": {"formation_energy_eV_per_atom": -0.223, "energy_above_hull_meV_per_atom": 45, "cohesive_energy_eV_per_atom": 4.24, "band_gap_eV": 0.0, "states_at_fermi_level_per_eV_per_atom": 0.78, "unenhanced_sommerfeld_coefficient_mJ_per_K2_per_mol_of_atoms": 1.83, "density_g_per_cm3": 3.38, "volume_Å3_per_atom": 21.09, "magnetic_order": "ferrimagnetic", "kind_of_order_is_decided_in_this_method": true, "net_moment_μB_per_formula_unit": 3.25, "dimensions_of_bonding": 3, "is_polar": false, "nearest_neighbours_Å": {"Sc–Co": 2.49, "Sc–Al": 3.04, "Sc–Sc": 3.05}, "neighbours": {"Sc1": "2 Co at 2.95 Å, 8 Sc at 3.09 to 3.23 Å and 2 Al at 3.14 Å", "Sc2": "8 Sc (2 at 3.07, 4 at 3.14 and 2 at 3.20 Å) and 4 Al (2 at 3.07 and 2 at 3.21 Å) [anticuboctahedron]", "Sc3": "1 Co at 2.49 Å, 3 Al (2 at 3.04 and 1 at 3.21 Å) and 8 Sc at 3.05 to 3.68 Å [distorted anticuboctahedron]", "Co": "8 Sc (4 at 2.49 and 4 at 2.95 Å) [distorted cube]", "Al": "12 Sc at 3.04 to 3.21 Å [anticuboctahedron]"}, "lowest_mixture_of_other_formulas": [{"formula": "Sc8CoAl3", "space_group": "P6_3mc", "share_of_atoms": 0.727, "formation_energy_eV_per_atom": -0.345, "structure_is_by_analogy": true}, {"formula": "Sc", "share_of_atoms": 0.212}, {"formula": "ScCo", "space_group": "Pm-3m", "share_of_atoms": 0.061, "formation_energy_eV_per_atom": -0.295, "structure_is_from": "the Materials Project"}], "energy_above_that_mixture_meV_per_atom": 45}, "run_times": {"relaxation_and_ground_state": ["The learned potential PET-OMat, first guess at the structure, which DFT may not use (11 atoms): 8 s on 4 vCPUs (Intel Xeon).", "r²SCAN single point (11 atoms, 48 k-points, spin-polarised): 2.9 min on 4 vCPUs (AMD EPYC).", "r²SCAN relaxation, 2 runs (spin-polarised): 39 s (11 atoms, 200 k-points, 6 steps) and 99 s (22 atoms, 240 k-points, 5 steps) on 16 vCPUs (AMD EPYC).", "r²SCAN single point (11 atoms, 200 k-points, light settings): 12 s on 4 vCPUs (AMD EPYC).", "r²SCAN single point, 26 runs (spin-polarised): from 8 s (11 atoms, 200 k-points, light settings) to 63 s (22 atoms, 240 k-points) on 16 vCPUs (AMD EPYC), summing to 9.7 min.", "r²SCAN single point with band energies (11 atoms, 480 k-points, bands at 171 k-points, spin-polarised): 33 s on 16 vCPUs (AMD EPYC).", "Together these used 3.5 vCPU-hours."]}}